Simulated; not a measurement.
{"formula": "BaNd2CuO5", "space_group": "P4/mbm", "property": "relaxed structure and ground state", "method": {"name": "RPBE", "program": "our DFT code", "in_general": "The crystal is relaxed with density functional theory in our DFT code, a plane-wave PAW code, using RPBE, a GGA functional, with spin. DFT starts from a learned potential's guess (PET-MAD or PET-OMat) where that lies near the starting structure, and from the starting structure too where the guess goes far. A few collinear magnetic orders are tried wherever a moment survives, and the relaxation keeps the starting symmetry unless such an order lowers it. All this is at 0 K, for perfectly ordered crystals, without zero-point energy, spin–orbit coupling, a Hubbard U or long-range dispersion forces.", "caveats": ["Holding 4f in the core can leave false steps in formation energy against La and Lu, which keep it in the valence. We haven't measured them in RPBE. A frozen 4f shell overstates the lanthanides' contraction. In our r²SCAN tests against measured cells, insulators' volumes were typically 2% too large with Pr or Nd and 1 to 2% too small with Dy to Tm, against 0.5% too large with Y, La or Lu.", "Our PAW files hold the 4f electrons of Nd in the core, as those of a trivalent ion, so its 4f moments and levels are left out unless a method treats that shell by name."]}, "notes": ["Nd is calculated as trivalent, with its 4f electrons held in the core, so their moment and levels are left out. Its PAW file is pslibrary's, regenerated by Quantum ESPRESSO 7.5's atomic code with an added f projector that was set by agreement with VASP.", "Holding 4f in the core can leave false steps in formation energy against La and Lu, which keep it in the valence. We haven't measured them in RPBE. A frozen 4f shell overstates the lanthanides' contraction. In our r²SCAN tests against measured cells, insulators' volumes were typically 2% too large with Pr or Nd and 1 to 2% too small with Dy to Tm, against 0.5% too large with Y, La or Lu."], "values": {"volume_Å3_per_atom": 15.39, "density_g_per_cm3": 6.82, "formation_energy_eV_per_atom": -2.386, "band_gap_eV": 0.97, "least_direct_gap_eV": 1.0, "magnetic_order_without_4f_moments": "antiferromagnetic", "net_spin_moment_without_4f_moments_μB_per_formula_unit": 0.0, "largest_atomic_spin_moment_without_4f_moments_μB": 0.55}, "structure": {"cell": {"a": 6.831, "c": 5.937}, "sites": [["Ba", "2a", 0, 0, 0], ["Nd", "4h", 0.174, 0.674, 0.5], ["Cu", "2d", 0, 0.5, 0], ["O", "2b", 0, 0, 0.5], ["O", "8k", 0.3611, 0.8611, 0.2433]], "relaxed_in": "RPBE", "starting_structure": "a measured one from the Crystallography Open Database", "before_relaxation": {"space_group": "P4/mbm", "cell": {"a": 6.703, "c": 5.819}, "sites": [["Ba", "2a", 0, 0, 0], ["Nd", "4h", 0.1739, 0.6739, 0.5], ["Cu", "2d", 0, 0.5, 0], ["O", "2b", 0, 0, 0.5], ["O", "8k", 0.362, 0.862, 0.237]]}}, "measured": ["Measured at an unlisted temperature: a = 6.703 Å and c = 5.819 Å (Monatshefte für Chemie 117, 465, 1986; COD 2002119). The relaxed volume is 6.0% larger. In the measured cell, the relaxed fractional coordinates put every atom within 0.04 Å of its measured place."], "notes_on_the_results": {"notes": ["Relaxed BaNd₂CuO₅: space group P4/mbm, 18 atoms in the primitive cell, 15.39 Å³ per atom, 6.82 g/cm³", "Neighbours: Ba has 10 O (2 at 2.97 and 8 at 3.01 Å). Nd has 8 O (2 at 2.37, 2 at 2.52 and 4 at 2.64 Å). Cu has 4 O at 1.97 Å [CuO₄ square, angles 86 to 94°]. O1 has 4 Nd at 2.52 Å and 2 Ba at 2.97 Å. O2 has 1 Cu at 1.97 Å, 3 Nd (1 at 2.37 and 2 at 2.64 Å) and 2 Ba at 3.01 Å. The shortest Nd–Nd distance is 3.36 Å, Nd–Cu 3.41 Å, Ba–Cu 3.42 Å and Ba–Nd 3.90 Å.", "Formation energy: −2.386 eV per atom, from bcc Ba (space group Im-3m), double hcp Nd (space group P6_3/mmc), fcc Cu (space group Fm-3m) and O₂ molecules.", "Magnetism: undecided, since the lowest states are too close to rank with confidence. One has a net moment of 1.0 μB per formula unit, and the results here are for another, which is antiferromagnetic, with no net moment. Spins are opposed in all of the Cu–Cu pairs at 4.83 Å and in all at 5.94 Å. The moments within atomic spheres, whose radii are about 0.4 of each atom's shortest bond and so grow with it, are Cu ±0.55, O2 ±0.10 μB. Nd's 4f moment is left out, since its 4f electrons are held in the core.", "This is the lowest state found from nine collinear starts. On the structure relaxed from parallel spins, rougher runs with fewer k-points give the states these energies in meV per Cu, by the share of Cu–Cu pairs that are opposed: this order (all at 4.83 Å, all at 5.94 Å and none at 6.83 Å), −0.4; parallel, 0; half at 4.83 Å, all at 5.94 Å and all at 6.83 Å, +0.3; half at 4.83 Å, all at 5.94 Å and half at 6.83 Å, +0.4. With the full k-points, and relaxed only where that promised a gain, this state lies 0.4 meV per Cu below parallel spins. This order promised next to none, so its structure is the one to which the parallel start relaxed. The gap depends on the order: in RPBE and on the same k-points, the other state, with a net moment of 1.0 μB per formula unit, has a gap that is 0.12 eV narrower. The list leaves out further states, from +0.7 up.", "Band gap (RPBE): 0.97 eV, indirect. The least direct gap is 1.00 eV. That is in the zone of the magnetic cell, which is twice as large as the crystal's primitive cell and folds its bands."]}, "run_times": {"this_calculation": ["The learned potential PET-OMat, first guess at the structure, which DFT may not use (18 atoms): 7 s on 4 vCPUs (AMD EPYC).", "Our DFT code, RPBE single point, 14 runs: from 8 s (18 atoms, 48 k-points, light settings) to 71 s (36 atoms, 24 k-points, spin-polarised, light settings) on 4 vCPUs, summing to 5.0 min.", "Our DFT code, RPBE single point (36 atoms, 64 k-points, spin-polarised): 22 s on 16 vCPUs (Intel Xeon).", "Our DFT code, RPBE relaxation (18 atoms, 72 k-points, spin-polarised, 7 steps): 90 s on 16 vCPUs (Intel Xeon).", "Our DFT code, RPBE single point with band energies, 2 runs (36 atoms, 64 k-points, spin-polarised): 34 s (bands at 34 k-points) and 67 s (bands at 44 k-points) on 16 vCPUs.", "Together these used 77 vCPU-minutes."]}}